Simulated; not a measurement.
{"formula": "CaIn2As", "space_group": "Amm2", "property": "optical response and colour of a metal", "method": {"name": "r²SCAN+rVV10", "program": "dft", "known_error": "In our tests on 21 metals, its reflectance near 633 nm missed the measured one by 4 percentage points in the median, but by 19 to 28 in copper, TiN and AuAl₂, and in an earlier test by 38 in VN."}, "notes": ["The spectrum is that of independent particles, without local fields or spin–orbit coupling. The free electrons' damping isn't calculated, but taken as 0.1 eV. The transitions between bands are smeared by 0.1 eV, and their lifetimes, which would smooth peaks and dips, are left out.", "A reflectance is a flat surface's at normal incidence, and the colour is that of its mirror reflection in daylight. They and ε are means over polarisations. The film is free-standing and has that mean ε, and the sunlight is AM1.5G. The sphere is far smaller than the wavelength, and a value for a range is a mean over photon energy. The dip is the lowest clear local minimum from 390 to 750 nm, and its place is only rough.", "The lowest plasmon is taken as the first energy at which ε₁ rises through zero with an ε₂ under 2, or under 5 if that zero is sharp. The strongest peak of energy loss can lie far higher. Over 8 eV ε₁ often grazes zero, so the plasmon can be many eV wide, and another zero could have counted. Its energy hasn't been tested against measurement."], "values": {"unscreened_plasma_energy_of_free_electrons_eV": 4.96, "least_unscreened_plasma_energy_over_polarisations_eV": 3.45, "polarisation_of_plasmon_and_onset": "along a", "lowest_plasmon_eV": 12.71, "interband_onset_eV": null, "reflectance_percent": {"450 nm": 57, "550 nm": 51, "633 nm": 48, "650 nm": 49}, "permittivity_at_633_nm": {"ε1": 2.2, "ε2": 16}, "dip_in_reflectance": {"wavelength_nm": 620, "reflectance_percent": 48}, "interband_ε2": {"0.5 eV": 40, "0.75 eV": 29, "1 eV": 28, "1.25 eV": 24, "1.5 eV": 16, "2 eV": 16, "3 eV": 15, "5 eV": 5.5}, "colour_CIELAB": {"L*": 77, "a*": -2, "b*": -6, "C*": 6}, "sunlight_absorbed_by_an_opaque_piece_percent": 40, "daylight_through_a_10_nm_film_percent": 24, "width_of_hyperbolic_range_eV": 0.0, "absorption_of_a_small_sphere_in_water_um2_per_um3": {"400 to 700 nm": 16, "700 to 1350 nm": 6.9}, "mean_interband_ε2_from_800_to_2500_nm": 27}, "structure": {"cell": {"a": 3.936, "b": 4.387, "c": 11.919}, "sites": [["Ca", "2a", 0, 0, 0], ["In", "2a", 0, 0, 0.2772], ["In", "2b", 0.5, 0, 0.6918], ["As", "2b", 0.5, 0, 0.457]], "relaxed_in": "r²SCAN+rVV10", "starting_structure": "a calculated one from the Alexandria database"}, "ground_state": {"method": "r²SCAN+rVV10", "program": "dft", "energy_above_hull_meV_per_atom": 113, "magnetic_order": "none"}, "notes_on_the_results": {"notes": ["The free electrons' plasma energy is 4.96 eV (5.8 along a, 5.3 along b and 3.4 along c). The plasmon is given for light polarised along a, where the crystal conducts best. With the transitions between bands, the lowest plasmon lies at 12.71 eV, where that polarisation's ε₁ rises through zero and ε₂, with the free electrons' part, is 0.34.", "Up to 8 eV, the mean ε₂ of the transitions between bands has local peaks of 41 at 0.6 eV and 22 at 2.5 eV. For light polarised along a, the ε₂ of the transitions between bands is already over 1 at 0.3 eV, the lowest energy that is looked at, so no onset is given. A clear window, in which it stays under 1 just above the plasmon, is looked for only where the plasmon lies under 5 eV.", "At 633 nm, by axis, ε is −5.1 + 17i along a, 1.7 + 8.0i along b and 10 + 24i along c. Depending on the polarisation, it reflects 58% along a, 35% along b and 52% along c, a contrast of 23 points.", "The absorption of a small sphere of it in water has no strong, clear peak between 0.5 and 5 eV, but rises to 91 μm² per μm³ by 5 eV. The sphere's plasmon needs ε₁ near −3.5 and a small ε₂.", "From 0.43 eV to 2.57 eV, ε₁ is negative for one polarisation and positive for another, and that is the widest of several such stretches. But to count as hyperbolic it has to be larger in size than ε₂ in both, and no such range is 0.05 eV wide. Within that stretch it comes nearest at 2.35 eV, where ε is −7.1 + 16i along a, 6.7 + 15i along b and 8.1 + 30i along c."]}, "run_times": {"this_property": ["r²SCAN+rVV10 single point with independent-particle optics (4 atoms, 576 k-points, 288-point k-mesh for the optics, 62 bands, k·p interpolation between the k-points): 74 s on 4 vCPUs (Intel Xeon)."]}}